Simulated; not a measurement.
{"formula": "TaNb2VN", "space_group": "P4/mmm", "property": "plasma frequency and Fermi velocity", "method": {"name": "r²SCAN", "program": "The DFT code and BoltzTraP2 26.3.1", "known_error": "In our tests on 28 metals, its plasma frequencies missed the measured ones by 13% in the median and were mostly too high, most of all in the magnets Fe and FeSn, at 1.7 and 2.6 times the measured."}, "notes": ["BoltzTraP2 interpolated the bands from 270 irreducible k-points. The sums over the Fermi surface are at 300 K, without spin–orbit coupling. The plasma frequency is Drude's, unscreened. All electrons are taken to have one mean free path λ, which isn't calculated. Correlations that make electrons heavier are left out."], "values": {"plasma_frequency_eV": 4.83, "rms_fermi_velocity_1e5_m_per_s": 5.65, "resistivity_times_mean_free_path_1e-16_ohm_m2": 12.7, "lowest_plasma_frequency_eV": 4.24, "highest_plasma_frequency_eV": 5.1, "resistivity_times_mean_free_path_along_best_axis_1e-16_ohm_m2": 11.4, "resistivity_times_mean_free_path_along_worst_axis_1e-16_ohm_m2": 16.4}, "structure": {"cell": {"a": 4.437, "c": 3.723}, "sites": [["Ta", "1a", 0, 0, 0], ["Nb", "2e", 0, 0.5, 0.5], ["V", "1c", 0.5, 0.5, 0], ["N", "1d", 0.5, 0.5, 0.5]], "relaxed_in": "r²SCAN", "starting_structure": "a calculated one from the Alexandria database"}, "ground_state": {"method": "r²SCAN", "program": "dft", "energy_above_hull_meV_per_atom": 73, "magnetic_order": "none"}, "notes_on_the_results": {"notes": ["The plasma frequency is 5.10 eV in the ab plane and 4.24 along c, with a root mean square of 4.83. On their own k-mesh, these sums have 0.41 states per eV and atom at the Fermi level.", "The resistivity times λ is 11.4 × 10⁻¹⁶ Ω m² in the ab plane and 16.4 along c, with a harmonic mean of 12.7."]}, "run_times": {"this_property": ["r²SCAN single point with band energies, 3 runs (5 atoms, 588 k-points): from 11 s (bands at 270 k-points) to 15 s (bands at 320 k-points) on 4 vCPUs, summing to 40 s.", "BoltzTraP2, band interpolation and Boltzmann transport, 2 runs (5 atoms, 6 bands): 6 s (112 irreducible k-points) and 6 s (270 irreducible k-points) on 4 vCPUs (AMD EPYC).", "Together these used 3.5 vCPU-minutes."]}}